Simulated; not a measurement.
{"formula": "RbCeGaSe4", "space_group": "P2_1/m", "property": "magnetic ground state among collinear orders", "method": {"name": "r²SCAN+rVV10", "program": "dft", "known_error": "On compounds of Ce, Yb and the actinides in our tests, it told rightly whether a magnet has a net moment or is an antiferromagnet in 29 of 41, and gave moments to 30 of 43 that have no magnetic order. Its competing phases and elements may have used any of our builds. Put on one zero, their energies agreed within 0.13 meV per atom in nine of ten, but about one magnetic run in fifty ended in another state."}, "notes": ["r²SCAN leaves the 4f electron of trivalent Ce at the Fermi level, which can make an insulator a metal. A partly filled 4f shell has several states in r²SCAN, and a calculation can end in one that is up to 0.1 eV per atom above the lowest."], "caution": "Some of these results are doubtful; see the notes after them.", "values": {"magnetic_order": "none", "kind_of_order_is_decided_in_this_method": true, "net_moment_μB_per_formula_unit": 0.0}, "structure": {"cell": {"a": 6.7, "b": 6.837, "c": 9.319, "beta": 109.33}, "sites": [["Rb", "2e", 0.2408, 0.25, 0.0538], ["Ce", "2e", 0.2363, 0.25, 0.556], ["Ga", "2e", 0.7789, 0.25, 0.6717], ["Se", "2e", 0.5531, 0.25, 0.4136], ["Se", "2e", 0.5826, 0.25, 0.8397], ["Se", "4f", 0.0254, 0.5149, 0.7084]], "relaxed_in": "r²SCAN+rVV10", "starting_structure": "a calculated one from the Alexandria database"}, "ground_state": {"method": "r²SCAN+rVV10", "program": "dft", "energy_above_hull_meV_per_atom": 74}, "notes_on_the_results": {"notes": ["No lower state came from starting with parallel or opposed spins.", "In r²SCAN+rVV10, a gap as narrow as this crystal's is often half the real one, or less.", "Its Ce comes out tetravalent, with no moment, which is doubtful in a compound without N, O, F or Cl: in our tests Ce was trivalent in all 30 such compounds that had a gap and a measured structure, though most of their formulas ask for that. So the real crystal, if it exists, may have moments on Ce, and then a narrower gap or none, whatever the method's usual error."]}}